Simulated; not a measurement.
{"formula": "Ca4SeS3", "space_group": "P2/c", "property": "lattice thermal conductivity", "of": {"temperature_K": 300}, "method": {"name": "the phonons' Boltzmann equation with three-phonon, four-phonon and isotope scattering, and wave-like tunnelling between branches, on forces from r²SCAN", "program": "The DFT code, phono3py 4.13 and FourPhonon 1.3, with our own scripts for the force constants", "known_error": "In our test of r²SCAN near 300 K on 44 crystals that are bonded in three dimensions, it lay typically 13% above single crystals' measured values and 50% above polycrystals', and one in ten was off by a factor of 2."}, "notes": ["Se and S are ordered here on sites with like surroundings, over which a real sample may mix them at random. The conductivity is the ordered model's. Scattering by disorder is left out, so the disordered alloy's may be several times lower, above all where it mixes unlike masses.", "The conductivity is a mean over directions, for the perfect lattice as it is at 0 K, whether or not that survives to this temperature.", "The force constants were fitted to the forces in 86 randomly displaced supercells, with Born charges found by perturbation theory with r²SCAN.", "The strongest bonds set the cubic forces' share, which says little of a loosely held atom.", "The carriers' medians are weighted by the heat that each mode carries, and that of the free path needn't be the product of the other two. These medians follow whichever modes still carry the heat, so more scattering can raise them.", "Branches are counted from the lowest at each wavevector.", "The phonons' mesh has 567 wavevectors, and a listed mode's share of the heat is that of all its equivalent wavevectors together. The modes nearest Γ also stand for the longer waves that the mesh misses, so their shares, and those of the lowest frequencies, depend on the mesh.", "Tunnelling between branches is in the conductivity, and is left out of the shares of the heat and of the medians.", "This cell is nearly made up of copies of a smaller one, whose branches it folds together, so tunnelling's share isn't settled. In our test, on structures that a learned potential relaxed and with its forces, practically pure MgO, Si and AlN in cells of 16 to 64 atoms got 11 to 25% less conductivity than in their own cells, and up to 22% of it counted as tunnelling, against under 1%.", "An element's sites are numbered in the order in which the structure lists them.", "Wavevectors q are in the reciprocal axes of the conventional cell.", "The remaining notes are on the crystal's structure and ground state.", "The gap in r²SCAN is typically 20 to 30% too narrow, by our tests."], "structure": {"cell": {"a": 7.05, "b": 8.143, "c": 7.049, "beta": 109.48}, "sites": [["Ca", "4g", 0.2513, 0.121, 0.0043], ["Ca", "4g", 0.2573, 0.3709, 0.4987], ["Se", "2e", 0, 0.6257, 0.25], ["S", "2e", 0, 0.1239, 0.25], ["S", "2f", 0.5, 0.3738, 0.25], ["S", "2f", 0.5, 0.8761, 0.25]], "relaxed_in": "r²SCAN", "starting_structure": "a calculated one from the Alexandria database"}, "values": {"conductivity_W_per_m_K": 9.0, "conductivity_by_axis_W_per_m_K": {"a": 9.2, "b": 8.8, "c": 9.5}, "principal_conductivities_W_per_m_K": [8.4, 8.8, 9.8], "isotopically_pure_conductivity_W_per_m_K": 9.3, "conductivity_in_100_nm_grains_W_per_m_K": 5.3, "conductivity_by_axis_within_one_100_nm_grain_W_per_m_K": {"a": 5.3, "b": 5.0, "c": 5.6}, "frequency_below_which_heat_is_carried_in_100_nm_grains_cm-1": {"50%": 94, "90%": 199}, "percent_of_heat_by_the_lowest_three_branches_in_100_nm_grains": 53, "lattice_thermal_diffusivity_mm2_per_s": 5.6, "isochoric_heat_capacity_MJ_per_m3_K": 1.62, "heat_carriers": {"median_free_path_nm": 54, "median_speed_km_per_s": 3.1, "median_lifetime_ps": 17, "percent_of_heat_capacity_that_carries_half_the_heat": 1.3}, "frequency_below_which_heat_is_carried_cm-1": {"50%": 69, "90%": 170}, "percent_of_heat_by_frequency_cm-1": {"0 to 25": 12, "25 to 50": 22, "50 to 75": 20, "75 to 100": 18, "100 to 125": 8, "125 to 150": 6, "150 to 175": 4, "175 to 200": 3, "200 to 225": 2, "over 225": 4}, "percent_of_heat_by_branch": {"1": 39, "2": 16, "3": 16, "4": 4, "5": 3, "6": 1, "7 to 48": 21}, "modes_that_carry_the_most_heat": [{"branch": 1, "at": "q = (0, 1/7, 0)", "equivalent_wavevectors": 2, "frequency_cm-1": 20, "speed_km_per_s": 3.4, "lifetime_ps": 480, "percent_of_heat": 4.9}, {"branch": 2, "at": "q = (1/9, 0, −1/9)", "equivalent_wavevectors": 2, "frequency_cm-1": 22, "speed_km_per_s": 3.3, "lifetime_ps": 400, "percent_of_heat": 3.5}, {"branch": 1, "at": "q = (1/9, 0, −1/9)", "equivalent_wavevectors": 2, "frequency_cm-1": 22, "speed_km_per_s": 3.3, "lifetime_ps": 350, "percent_of_heat": 3.1}, {"branch": 3, "at": "q = (1/9, 0, 0)", "equivalent_wavevectors": 2, "frequency_cm-1": 33, "speed_km_per_s": 5.9, "lifetime_ps": 78, "percent_of_heat": 2.1}, {"branch": 3, "at": "q = (0, 0, 1/9)", "equivalent_wavevectors": 2, "frequency_cm-1": 33, "speed_km_per_s": 5.9, "lifetime_ps": 71, "percent_of_heat": 1.9}, {"branch": 1, "at": "q = (1/9, 1/7, 1/9)", "equivalent_wavevectors": 4, "frequency_cm-1": 36, "speed_km_per_s": 3.2, "lifetime_ps": 160, "percent_of_heat": 1.8}, {"branch": 1, "at": "q = (1/9, 1/7, 0)", "equivalent_wavevectors": 4, "frequency_cm-1": 27, "speed_km_per_s": 3.4, "lifetime_ps": 110, "percent_of_heat": 1.8}, {"branch": 1, "at": "q = (0, 1/7, 1/9)", "equivalent_wavevectors": 4, "frequency_cm-1": 27, "speed_km_per_s": 3.4, "lifetime_ps": 110, "percent_of_heat": 1.7}], "heat_capacity_weighted_anharmonic_linewidth_percent_of_frequency": 0.76, "cubic_forces_at_classical_thermal_displacements_percent_of_harmonic": 17, "four_phonon_percent_of_heat_carrying_phonons_scattering": 8, "tunnelling_percent_of_conductivity": null}, "ground_state": {"method": "r²SCAN", "program": "dft", "energy_above_hull_meV_per_atom": 7, "magnetic_order": "none"}, "notes_on_the_results": {"notes": ["The direction of the lowest principal value lies 28° from the normal to b and c.", "The conductivity would be 12% higher without four-phonon scattering, and unchanged in the relaxation-time approximation.", "Our own correction for the longest sound waves, which phono3py's mesh samples poorly, gives 11% of the conductivity.", "The grains' walls are taken to scatter every phonon. The conductivity in grains includes 0.36 W/(m K) of tunnelling, which was calculated again with the walls' scattering added to the modes' widths. The values by axis within one grain include tunnelling.", "Tunnelling isn't calculated again for the mean values without four-phonon scattering and with one isotope of each element, but is held at 0.36 W/(m K).", "By the fitted force constants, the lowest optical mode at Γ is 106 cm⁻¹, with 53% of its kinetic energy on Se, 36% on Ca (19% on Ca2 and 17% on Ca1) and 11% on S; and the lowest mode of the waves that double the cell, at q = (0, 1/2, 0), is 65 cm⁻¹, with 43% of its kinetic energy on Se, 40% on Ca (35% on Ca2) and 17% on S (12% on S2). A mode can be low because its atoms are heavy, so these shares needn't show which atom is held most loosely.", "A separate calculation of its harmonic spectrum, by frozen waves, found no imaginary mode at its own wavevectors."]}, "run_times": {"this_property": ["Drawing of randomly displaced supercells: 1 s on 4 vCPUs (AMD EPYC).", "r²SCAN single point, 86 runs: from 8 s (48 atoms, 6 k-points) to 44 s (80 atoms, 12 k-points) on 16 vCPUs (AMD EPYC), summing to 23 min.", "r²SCAN single point, 4 runs (48 atoms, 4 k-points): 21 to 24 s each on 4 vCPUs (AMD EPYC), summing to 87 s.", "r²SCAN DFPT permittivity and Born charges with their ground state (16 atoms, 40 k-points, further k-points of its own for the field's response): 37 s on 16 vCPUs (AMD EPYC).", "phono3py and FourPhonon, phonon Boltzmann transport with three-phonon scattering and randomly sampled four-phonon processes, after a fit of force constants to given forces (16 atoms, 567 three-phonon q-points): 6.2 min on 16 vCPUs (AMD EPYC).", "Together these used 8.0 vCPU-hours."]}}